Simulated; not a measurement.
{"formula": "C18H12F4", "space_group": "P-1", "property": "spin–orbit splittings at the band edges", "method": {"name": "r²SCAN with spin–orbit coupling", "program": "dft", "known_error": "In our tests on 11 semiconductors with no atom heavier than tellurium, r²SCAN's split-off energies were typically 5% under the measured ones (in Carrier and Wei, arXiv:cond-mat/0403409), while its gaps are usually too narrow, and its spin splittings have had only one test against measurement (Sakano et al., arXiv:1205.3005)."}, "notes": ["The bands, and so the gap, were made self-consistent with spin–orbit coupling, with no atom moved.", "The crystal has an inversion, which with time reversal keeps every level twofold, so no band's spins are split.", "Coordinates of k are in the reciprocal axes of the conventional cell."], "caution": "The crystal's structure or ground state is in some doubt; see the notes after the results.", "values": {"r²SCAN_gap_without_the_coupling_eV": 1.64, "r²SCAN_gap_with_the_coupling_eV": 1.64, "valence_top_at": "zone-boundary point k = (0.5, 0, 0.5)", "conduction_bottom_at": "near k = (−0.04, 0.5, 0.42)", "valence_spin_splitting_meV": 0, "valence_spin_splitting_coefficient_α_eV_Å": 0, "conduction_spin_splitting_meV": 0, "conduction_spin_splitting_coefficient_α_eV_Å": 0}, "structure": {"cell": {"a": 6.857, "b": 6.826, "c": 7.645, "alpha": 82.14, "beta": 68.59, "gamma": 83.34}, "sites": [["C", "2i", 0.0111, 0.4618, 0.2257], ["C", "2i", 0.0275, 0.7717, 0.3442], ["C", "2i", 0.1071, 0.2822, 0.1395], ["C", "2i", 0.1241, 0.6004, 0.2626], ["C", "2i", 0.1876, 0.1931, 0.61], ["C", "2i", 0.205, 0.4904, 0.7257], ["C", "2i", 0.3088, 0.3219, 0.6431], ["C", "2i", 0.3085, 0.2102, 0.1077], ["C", "2i", 0.3995, 0.0374, 0.0145], ["H", "2i", 0.0083, 0.2006, 0.0962], ["H", "2i", 0.116, 0.8779, 0.371], ["H", "2i", 0.2927, 0.5737, 0.2239], ["H", "2i", 0.3022, 0.9614, 0.964], ["H", "2i", 0.4095, 0.2849, 0.1545], ["H", "2i", 0.476, 0.29, 0.6094], ["F", "2i", 0.2822, 0.025, 0.5334], ["F", "2i", 0.3207, 0.6153, 0.7629]], "relaxed_in": "r²SCAN+rVV10", "starting_structure": "a measured one from the Crystallography Open Database"}, "ground_state": {"method": "r²SCAN+rVV10", "program": "dft", "energy_above_hull_meV_per_atom": 247, "magnetic_order": "none"}, "notes_on_the_results": {"notes": ["Without the coupling, neither edge is a threefold level that lies clear of the other bands, so no split-off energy is given.", "The remaining notes are on the crystal's structure and ground state.", "Its volume ends 7% smaller and its cell's b ends 8% shorter than in the measured structure from which it began. The calculation leaves out thermal and zero-point expansion.", "In our tests on crystals of molecules, so narrow a gap in r²SCAN+rVV10 was typically 25 to 40% narrower than HSE06's, which may itself be too narrow."]}, "run_times": {"this_property": ["r²SCAN single point, 2 runs (34 atoms): 5 s (36 k-points) and 11 s (120 k-points) on 16 vCPUs (AMD EPYC).", "r²SCAN single point with band energies, 4 runs (34 atoms, 36 k-points): from 5 s (bands at 30 k-points) to 14 s (bands at 141 k-points) on 16 vCPUs (AMD EPYC), summing to 38 s.", "r²SCAN+SOC single point with band energies (34 atoms, 36 k-points, with a search for the band edges over many further k-points): 15 s on 16 vCPUs (Intel Xeon).", "Together these used 18 vCPU-minutes."]}}